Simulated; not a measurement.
{"formula": "Ga2SbSe4", "space_group": "P4/nnc", "property": "point defect", "of": {"defect": "I on Se's site"}, "method": {"name": "r²SCAN+rVV10 supercell at one k-point, searched from several starting structures in PBEsol, corrected for its size, and set against HSE06's band edges", "program": "VASP 6.6.1, with our DFT code for the band edges and the permittivity, and pydefect 0.10.1 for the correction"}, "notes": ["Charges from +1 to −3 were calculated, in a supercell of 56 atoms whose images lie 10.8 Å apart. There, at one mean-value k-point, away from Γ, VASP relaxed 20 defect structures with PBEsol, and then, with r²SCAN+rVV10, the best at each charge that the defect held. A relaxation stops, often at its first step in the second functional, once it is predicted to gain under 4 meV more in the first or 8 meV in the second, and that gain is counted. One that runs out of steps may have up to 50 meV left. The size correction (after Kumagai and Oba) uses a static permittivity of 11 to 27 by axis.", "The remaining notes are on the crystal's structure and ground state.", "The gap in r²SCAN+rVV10 is typically 20 to 30% too narrow, by our tests."], "caution": "Some of these results are doubtful; see the notes after them.", "structure": {"origin_choice": 2, "cell": {"a": 7.666, "c": 12.523}, "sites": [["Ga", "4c", 0.25, 0.75, 0.75], ["Ga", "4d", 0.25, 0.75, 0], ["Sb", "4e", 0.25, 0.25, 0.128], ["Se", "16k", 0.0746, 0.585, 0.126]], "relaxed_in": "r²SCAN+rVV10", "starting_structure": "a guess, made by putting other elements into another crystal's structure, and relaxing or resizing it with learned potentials"}, "values": {"host_band_gap_eV": 2.48, "stable_charges": [1, -3], "transition_levels": [{"charges": "+1/-3", "above_valence_band_eV": 1.72, "below_conduction_band_eV": 0.76}], "formation_energy_with_fermi_level_at_valence_band_top_eV": {"+1": 0.23, "-1": 4.04, "-2": 5.56, "-3": 7.11}, "formation_energy_with_fermi_level_in_mid_gap_eV": 1.47, "growth_for_these_energies": {"favours_the_defect": "most", "chemical_potentials_from_elements_at_0_K_eV": {"I": -1.06, "Se": -0.52}, "in_equilibrium_with": ["I₂ gas at 1000 K and 1 bar", "elemental Sb", "solid Ga₂Se₃ from the Materials Project"]}, "capture_of_a_carrier": {"charge_before": -3, "captures": "hole", "zero_phonon_line_eV": 1.55, "relaxation_energy_eV": 0.21, "mean_phonon_energy_meV": 18, "huang_rhys_factor": 11.4, "classical_barrier_to_nonradiative_capture_eV": 2.13, "emission_peak_if_radiative_eV": 1.34, "emission_width_at_300_K_eV": 0.25}}, "ground_state": {"method": "r²SCAN+rVV10", "program": "our DFT code", "energy_above_hull_meV_per_atom": 0, "magnetic_order": "none"}, "notes_on_the_results": {"notes": ["Aligned by the mean electrostatic potential, HSE06's valence-band top lies 0.20 eV below r²SCAN+rVV10's, and its conduction-band bottom 0.26 eV above r²SCAN+rVV10's, whose gap is 2.02 eV with the supercell's settings. These values leave out spin–orbit coupling, which narrows the ground state's gap by 0.07 eV. Unless it is said below, a deep level stays put while those edges move, so its depth changes by that edge's shift.", "The level (+1/−3) takes more than one electron at once (negative U), and there the charge 0 lies 0.28 eV higher with its electron self-trapped (and its self-interaction taken out), −1 lies 0.37 eV higher and −2 lies 0.17 eV higher.", "At a charge of +1, it has 2 Ga at 2.71 Å, where Se had 2 Ga at 2.42 Å and 1 Sb at 2.90 Å (of which 1 Sb is now 3.32 Å away), and lies 0.3 Å off the site. At a charge of −3, it has 2 Sb at 3.12 to 3.51 Å, 4 Ga at 3.14 to 3.78 Å and 5 Se at 3.22 to 3.80 Å, where Se had 4 Ga at 2.41 to 3.91 Å, 1 Sb at 2.90 Å and 2 Se at 3.56 to 3.60 Å, and lies 1.5 Å off the site, and one Sb atom has moved 1.3 Å towards the defect's site.", "At a charge of −1 it or the atoms near it can rearrange, but the best such structure that was found misses being stable by 0.37 eV where it comes nearest: it has 2 Ga at 2.63 to 3.05 Å, where Se had 2 Ga at 2.42 Å and 1 Sb at 2.90 Å (of which 1 Sb is now 3.62 Å away), and lies 1.1 Å off the site, and one Ga atom has moved 0.8 Å off its site.", "At a charge of −3 the defect can capture a hole from the valence-band top, which frees 1.55 eV. The atoms then move, by 3.7 amu^½ Å in mass-weighted distance, and give 0.21 eV to phonons, so the emission peaks at 1.34 eV. Of that relaxation, 0.09 eV is the correction for the cell's size, mostly for the ions' polarisation beyond it. The motion and its forces are only those within the cell. By the forces that set off that motion, the phonons' mean energy is 18 meV, and so the Huang–Rhys factor is 11. That makes the band 0.15 eV wide at half its height in the cold, and 0.25 eV at 300 K. The two states' parabolas cross 2.1 eV up, which is the classical barrier to capture without light. Any error in HSE06's gap passes into these energies. This capture is at the level (−2/−3), 1.55 eV above the valence-band top and 0.93 eV below the conduction-band bottom. That isn't among the levels above, since the state at a charge of −2 misses being stable by 0.17 eV where it comes nearest. In that state, with one unpaired electron and 61% of the atoms' spin on one Sb, one Ga and one Se, it has 2 Ga at 3.01 to 3.37 Å, 2 Sb at 3.13 to 3.51 Å and 4 Se at 3.26 to 3.66 Å, where Se had 2 Ga at 2.42 Å, 1 Sb at 2.90 Å and 2 Se at 3.56 to 3.60 Å, and lies 1.4 Å off the site, and one Sb atom has moved 1.3 Å towards the defect's site. Stiff modes rule the phonons' mean energy, so the Huang–Rhys factor is a lower bound. The hole is taken from its band's edge, though by this method it first traps itself in this crystal, by perhaps 0.19 eV, which would lower the zero-phonon line by as much. In our tests in GaN, this method's emission peaks were 0.15 to 0.9 eV too low.", "With the Fermi level at the valence-band top, the formation energy is 2.23 eV at a charge of 0. By these runs that charge is never stable.", "I₂ is taken as no richer than at 1000 K and 1 bar, and all else is at 0 K. With the Fermi level less than 0.11 eV below the conduction-band bottom its energy is below zero, so it would form until it had pushed the Fermi level back.", "Only the nearest neighbours are listed, so longer bonds may be left out. HSE06 often makes so wide a gap too narrow, by a few tenths of an eV or, in the widest, by over 2 eV, so levels may lie further from one edge or both than is given, and one just inside the true gap may be missed. The edges' error also passes into the formation energies of charged states, and of those with a shallow or localised carrier."], "on_the_method": {"known_error": "Twenty donors' levels were 0.15 eV from measured ones on average, but the seven deeper than 0.1 eV were 0.4 off and the worst 1.4; formation energies were 0.5 eV off for Schottky and Frenkel pairs, nearly all in halides, and a like calculation of neutral oxygen vacancies was 0.8 eV off."}}, "run_times": {"this_property": ["Our DFT code, r²SCAN single point (28 atoms, 18 k-points): 26 s on 4 vCPUs (Intel Xeon).", "Our DFT code, r²SCAN single point (28 atoms, 75 k-points): 8 s on 16 vCPUs (AMD EPYC).", "Our DFT code, r²SCAN single point with band energies (28 atoms, 18 k-points, bands at 24 k-points): 14 s on 16 vCPUs (AMD EPYC).", "Our DFT code, r²SCAN single point with band energies, 2 runs (28 atoms): 25 s (18 k-points, bands at 3 k-points) and 49 s (32 k-points, bands at 4 k-points) on 4 vCPUs (Intel Xeon).", "Our DFT code, HSE06 single point with band energies (28 atoms, 18 k-points, bands at 2 k-points): 3.5 min on 32 vCPUs (Intel Xeon).", "Our DFT code, r²SCAN DFPT Γ-point phonons, permittivity and Born charges with their ground state (28 atoms, 36 k-points, further k-points of its own for the field's response): 1.7 min on 16 vCPUs (AMD EPYC).", "pydefect, finite-size charge corrections, 36 runs: 2 to 5 s each on 4 vCPUs, summing to 1.7 min.", "Its runs, timed or not, include those on the perfect crystal, and any on an element, but not those behind its hull of competing phases."]}}